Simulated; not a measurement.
{"formula": "Rb3KCdCl6", "space_group": "R-3c", "property": "spin–orbit splittings at the band edges", "method": {"name": "r²SCAN with spin–orbit coupling", "program": "dft", "known_error": "In our tests on 11 semiconductors with no atom heavier than tellurium, r²SCAN's split-off energies were typically 5% under the measured ones (in Carrier and Wei, arXiv:cond-mat/0403409), while its gaps are usually too narrow, and its spin splittings have had only one test against measurement (Sakano et al., arXiv:1205.3005)."}, "notes": ["The bands, and so the gap, were made self-consistent with spin–orbit coupling, with no atom moved.", "The crystal has an inversion, which with time reversal keeps every level twofold, so no band's spins are split.", "Coordinates of k are in the reciprocal axes of the conventional cell.", "The remaining notes are on the crystal's structure and ground state.", "The gap of a halide in r²SCAN+rVV10 is typically 25 to 35% too narrow, by our tests."], "structure": {"cell": {"a": 12.37, "c": 14.998}, "sites": [["Rb", "18e", 0.3755, 0, 0.25], ["K", "6a", 0, 0, 0.25], ["Cd", "6b", 0, 0, 0], ["Cl", "36f", 0.0269, 0.1855, 0.3964]], "relaxed_in": "r²SCAN+rVV10", "starting_structure": "a calculated one from the Materials Project"}, "values": {"r²SCAN_gap_without_the_coupling_eV": 4.82, "r²SCAN_gap_with_the_coupling_eV": 4.82, "valence_top_at": "zone-boundary point k = (0.5, 0.5, 0)", "conduction_bottom_at": "Γ", "valence_spin_splitting_meV": 0, "valence_spin_splitting_coefficient_α_eV_Å": 0, "conduction_spin_splitting_meV": 0, "conduction_spin_splitting_coefficient_α_eV_Å": 0}, "ground_state": {"method": "r²SCAN+rVV10", "program": "dft", "energy_above_hull_meV_per_atom": 0, "magnetic_order": "none"}, "notes_on_the_results": {"notes": ["Without the coupling, neither edge is a threefold level that lies clear of the other bands, so no split-off energy is given."]}, "run_times": {"this_property": ["r²SCAN single point, 2 runs (22 atoms): 19 s (3×3×3 k-mesh) and 34 s (54 k-points) on 4 vCPUs (Intel Xeon).", "r²SCAN single point with band energies (22 atoms, 3×3×3 k-mesh, bands at 28 k-points): 18 s on 16 vCPUs (Intel Xeon).", "r²SCAN single point with band energies (22 atoms, 3×3×3 k-mesh, bands at 9 k-points): 29 s on 4 vCPUs (Intel Xeon).", "r²SCAN+SOC single point with band energies (22 atoms, 3×3×3 k-mesh, with a search for the band edges over many further k-points): 25 s on 16 vCPUs (Intel Xeon).", "Together these used 17 vCPU-minutes."]}}